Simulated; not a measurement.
{"formula": "Na5Fe3F14", "space_group": "P2_1/c", "property": "band gap and magnetic moments under pressure", "method": {"name": "r²SCAN+U (U = 2.5 eV on Fe), from cells of slightly less and more volume with the shape and atoms relaxed, at 0 K", "program": "dft", "known_error": "In our tests of r²SCAN on nine mostly stiff crystals without moments, the gap's dE/d ln V was on average 1.0 eV from the measured one and its dE/dP 7 meV per GPa, though a soft crystal's error per GPa can be many times that, and those tests say nothing of a magnet's slopes."}, "notes": ["The remaining notes are on the crystal's structure and ground state.", "In our tests on five chlorides and bromides, the gap in r²SCAN with a U was up to 1.5 eV too narrow. We have tested no fluoride, whose gap may be several eV too narrow.", "r²SCAN+U can choose the wrong magnetic order, or give one to a crystal that really has none."], "caution": "Some of these results are doubtful; see the notes after them.", "structure": {"cell": {"a": 7.385, "b": 7.293, "c": 12.623, "beta": 124.91}, "sites": [["Na", "2a", 0, 0, 0], ["Na", "4e", 0.0086, 0.2403, 0.735], ["Na", "4e", 0.4942, 0.6913, 0.2517], ["Fe", "2b", 0.5, 0, 0], ["Fe", "2c", 0, 0, 0.5], ["Fe", "2d", 0.5, 0, 0.5], ["F", "4e", 0.1145, 0.6557, 0.1479], ["F", "4e", 0.1455, 0.2138, 0.6063], ["F", "4e", 0.1811, 0.005, 0.8832], ["F", "4e", 0.2525, 0.5789, 0.0007], ["F", "4e", 0.3052, 0.0601, 0.3224], ["F", "4e", 0.4556, 0.5688, 0.6308], ["F", "4e", 0.4927, 0.2524, 0.0551]], "relaxed_in": "r²SCAN+U (U = 2.5 eV on Fe)", "starting_structure": "a measured one from the Crystallography Open Database"}, "values": {"gap_slope_with_pressure_meV_per_GPa": -16.5, "gap_slope_with_log_volume_eV": 0.72, "least_direct_gap_slope_with_log_volume_eV": 0.72, "log_moment_slope_with_log_volume": 0.0, "hydrostatic_bulk_modulus_GPa": 43.5}, "ground_state": {"method": "r²SCAN+U", "program": "dft", "energy_above_hull_meV_per_atom": 9, "band_gap_eV": 3.34, "magnetic_order": "ferrimagnetic", "kind_of_order_is_decided_in_this_method": false}, "notes_on_the_results": {"notes": ["With 2% less and more volume (steps of 0.02 in ln V), and the shape and atoms relaxed, in the same magnetic order, the pressure changes by +0.92 and −0.82 GPa, which is a bulk modulus of 43.5 GPa. Each 1% of volume changes a by 0.35%, b by 0.30% and c by 0.30%, and the angles too.", "The r²SCAN+U gap changes by −15 meV when squeezed and by +14 meV when stretched, so dE/d ln V is 0.72 eV and dE/dP is −16.5 meV per GPa.", "The gap stays direct, so the least direct gap has nearly the same slope.", "The integral of the spin density's size, which is 0.66 μB per atom, changes by 0.00% when squeezed and by −0.01% when stretched, so d ln m/d ln V is 0.00. The net moment doesn't change.", "A slope of under 1 eV in the volume is within the method's error, so even its sign is unsure.", "The remaining notes are on the crystal's structure and ground state.", "The magnetic order is undecided, since the lowest states are too close to rank with confidence."]}, "run_times": {"this_property": ["r²SCAN+U relaxation in a fixed cell, 7 runs (44 atoms, 72 k-points, spin-polarised): from 68 s (1 step) to 3.3 min (5 steps) on 16 vCPUs (Intel Xeon), summing to 18 min.", "r²SCAN+U single point with band energies, 3 runs (44 atoms, 72 k-points, spin-polarised): from 76 s (bands at 40 k-points) to 2.0 min (bands at 41 k-points) on 16 vCPUs (Intel Xeon), summing to 4.7 min.", "Together these used 6.1 vCPU-hours."]}}